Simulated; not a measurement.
{"formula": "RuZn5", "space_group": "Immm", "property": "plasma frequency and Fermi velocity", "method": {"name": "r²SCAN", "program": "The DFT code and BoltzTraP2 26.3.1", "known_error": "In our tests on 28 metals, its plasma frequencies missed the measured ones by 13% in the median and were mostly too high, most of all in the magnets Fe and FeSn, at 1.7 and 2.6 times the measured."}, "notes": ["BoltzTraP2 interpolated the bands from 463 irreducible k-points. The sums over the Fermi surface are at 300 K, without spin–orbit coupling. The plasma frequency is Drude's, unscreened. All electrons are taken to have one mean free path λ, which isn't calculated. Correlations that make electrons heavier are left out."], "values": {"plasma_frequency_eV": 4.29, "rms_fermi_velocity_1e5_m_per_s": 5.59, "resistivity_times_mean_free_path_1e-16_ohm_m2": 15.9, "lowest_plasma_frequency_eV": 2.78, "highest_plasma_frequency_eV": 5.34, "resistivity_times_mean_free_path_along_best_axis_1e-16_ohm_m2": 10.4, "resistivity_times_mean_free_path_along_worst_axis_1e-16_ohm_m2": 36.2}, "structure": {"cell": {"a": 4.145, "b": 5.245, "c": 7.488}, "sites": [["Ru", "2a", 0, 0, 0], ["Zn", "2d", 0.5, 0, 0.5], ["Zn", "8l", 0, 0.2534, 0.3355]], "relaxed_in": "r²SCAN", "starting_structure": "a calculated one from the Alexandria database"}, "ground_state": {"method": "r²SCAN", "program": "dft", "energy_above_hull_meV_per_atom": 28, "magnetic_order": "none"}, "notes_on_the_results": {"notes": ["The plasma frequency is 5.34 eV along a, 4.35 along b and 2.78 along c, with a root mean square of 4.29. On their own k-mesh, these sums have 0.31 states per eV and atom at the Fermi level.", "The resistivity times λ is 10.4 × 10⁻¹⁶ Ω m² along a, 15.5 along b and 36.2 along c, with a harmonic mean of 15.9."]}, "run_times": {"this_property": ["r²SCAN single point with band energies, 2 runs (6 atoms, 576 k-points): 15 s (bands at 188 k-points) and 25 s (bands at 320 k-points) on 4 vCPUs (AMD EPYC).", "r²SCAN single point with band energies (6 atoms, 576 k-points, bands at 463 k-points): 8 s on 16 vCPUs (AMD EPYC).", "BoltzTraP2, band interpolation and Boltzmann transport, 2 runs (6 atoms, 2 bands): 5 s (188 irreducible k-points) and 6 s (463 irreducible k-points) on 4 vCPUs (AMD EPYC).", "Together these used 5.5 vCPU-minutes."]}}